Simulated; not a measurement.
{"formula": "WIrPt", "space_group": "Imm2", "property": "relaxed structure and formation energy", "method": {"name": "r²SCAN", "program": "our DFT code", "known_error": "On alloys and other crystals with few anions or none in our tests, it missed measured formation enthalpies by 0.05 eV per atom and volumes by 1.5% on average. Its competing phases and elements may have used any of our builds. Put on one zero, their energies agreed within 0.13 meV per atom in nine of ten, but about one magnetic run in fifty ended in another state."}, "notes": ["A learned potential took the relaxation's first steps, and DFT finished it. No distortion of lower symmetry was looked for, except any that an order of spins or orbitals brings, so the crystal may be unstable against one.", "The values with spin–orbit coupling rest on a further run, with no atom moved. All the others leave it out. In our tests on six compounds, our DFT code and VASP differed by 0.01 eV per atom on average in the coupling's effect on the formation energy.", "The hull is built from a list of measured and predicted phases of these elements, in the same method. Most of those were relaxed by a learned potential and then loosely by DFT, which in a few left the potential's cell as it was.", "In our tests the cohesive energies of 22 transition metals missed by 0.4 eV per atom on average, and a compound carries its elements' errors in proportion.", "The states at the Fermi level are averaged over about 0.1 eV.", "The formation energy is relative to bcc W, fcc Ir and fcc Pt.", "Our list of phases has no other structure of this formula, so none was compared."], "values": {"formation_energy_eV_per_atom": -0.295, "energy_above_hull_meV_per_atom": 62, "cohesive_energy_eV_per_atom": 7.22, "band_gap_eV": 0.0, "states_at_fermi_level_per_eV_per_atom": 0.52, "unenhanced_sommerfeld_coefficient_mJ_per_K2_per_mol_of_atoms": 1.23, "density_g_per_cm3": 21.15, "volume_Å3_per_atom": 14.95, "magnetic_order": "none", "formation_energy_with_spin_orbit_eV_per_atom": -0.275, "band_gap_with_spin_orbit_eV": 0.0, "states_at_fermi_level_with_spin_orbit_per_eV_per_atom": 0.6, "dimensions_of_bonding": 3, "is_polar": true, "nearest_neighbours_Å": {"W–Ir": 2.72, "Ir–Pt": 2.73}, "neighbours": {"W": "5 Ir (4 at 2.72 and 1 at 2.88 Å), 5 Pt (1 at 2.76 and 4 at 2.78 Å) and 2 W at 2.76 Å [cuboctahedron]", "Ir": "5 W (4 at 2.72 and 1 at 2.88 Å), 5 Pt (1 at 2.73 and 4 at 2.79 Å) and 2 Ir at 2.76 Å [cuboctahedron]", "Pt": "5 Ir (1 at 2.73 and 4 at 2.79 Å), 5 W (1 at 2.76 and 4 at 2.78 Å) and 2 Pt at 2.76 Å [cuboctahedron]"}, "lowest_mixture_of_other_formulas": [{"formula": "WIr2", "space_group": "Pnma", "share_of_atoms": 0.5, "formation_energy_eV_per_atom": -0.367, "structure_is_from": "Alexandria"}, {"formula": "WPt2", "space_group": "Immm", "share_of_atoms": 0.5, "formation_energy_eV_per_atom": -0.348, "structure_is_from": "the Materials Project"}], "energy_above_that_mixture_meV_per_atom": 62}, "structure": {"cell": {"a": 2.757, "b": 3.887, "c": 8.366}, "sites": [["W", "2a", 0, 0, 0], ["Ir", "2a", 0, 0, 0.3443], ["Pt", "2a", 0, 0, 0.6704]], "relaxed_in": "r²SCAN", "before_relaxation": {"source": "a calculated one from the Alexandria database", "space_group": "Imm2", "cell": {"a": 2.775, "b": 3.922, "c": 8.418}, "sites": [["W", "2a", 0, 0, 0], ["Ir", "2a", 0, 0, 0.3444], ["Pt", "2a", 0, 0, 0.6706]]}}, "notes_on_the_results": {"notes": ["No lower state came from starting with parallel or opposed spins."]}, "run_times": {"relaxation_and_ground_state": ["The learned potential PET-MAD, first guess at the structure, which DFT may not use (3 atoms): 15 s on 4 vCPUs (AMD EPYC).", "Our DFT code, r²SCAN single point, 12 runs: from 5 s (3 atoms, 648 k-points, light settings) to 35 s (6 atoms, 480 k-points, spin-polarised, light settings) on 4 vCPUs, summing to 3.2 min.", "Our DFT code, r²SCAN relaxation (3 atoms, 960 k-points, 6 steps): 26 s on 4 vCPUs (Intel Xeon).", "Our DFT code, r²SCAN relaxation (3 atoms, 4,608 k-points, 6 steps): 15 s on 16 vCPUs (AMD EPYC).", "Our DFT code, r²SCAN single point with band energies (3 atoms, 960 k-points, bands at 711 k-points): 27 s on 4 vCPUs (Intel Xeon).", "Our DFT code, r²SCAN single point with density of states (3 atoms, 3,087 k-points): 17 s on 4 vCPUs (AMD EPYC).", "Our DFT code, r²SCAN+SOC single point with density of states (3 atoms, 3,087 k-points): 46 s on 16 vCPUs (Intel Xeon).", "Together these used 35 vCPU-minutes."]}}